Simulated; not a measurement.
{"title": "H₂O breaking the Si–Ge dimer bond of (*Ge)(*GeH)(*Si)Si(OH), on Si₀.₅Ge₀.₅(100)-(2×1), with one H on each dimer atom, at site 2", "sort": "cleavage of a dimer bond", "process": "chemical etching, by neutral molecules or atoms in a vacuum, with no ions, light or solvent", "equation": "(*Ge)(*GeH)(*Si)Si(OH) + H₂O(g) → (*Ge)(*Si)Si(OH)₂ + *GeH₂", "notation": "A star marks an atom that is bound to the rest of the solid, a dot a dangling bond, and (g) one molecule or atom in the gas.", "surface": "Si₀.₅Ge₀.₅(100)-(2×1), with one H on each dimer atom. On the reacting Si atom, OH took the place of H.", "molecules": ["H₂O, water"], "series": [{"series": "A molecule breaks one of a surface atom's bonds (the etchant: H₂O; the surface: Si₀.₅Ge₀.₅(100)-(2×1), with one H on each dimer atom; the site: 2; the bond: to *GeH (a dimer bond); the atom's end groups: (OH); the atom's bonds to the solid: 3)", "what_changes": "the proton's relay", "here": "none"}, {"series": "A molecule breaks one of a surface atom's bonds (the etchant: H₂O; the proton's relay: none; the surface: Si₀.₅Ge₀.₅(100)-(2×1), with one H on each dimer atom; the site: 2; the atom's end groups: (OH); the atom's bonds to the solid: 3; the kind of bond: one to the solid)", "what_changes": "the bond", "here": "to *GeH (a dimer bond)"}, {"series": "A molecule breaks one of a surface atom's bonds (the etchant: H₂O; the proton's relay: none; the surface: Si₀.₅Ge₀.₅(100)-(2×1), with one H on each dimer atom; the site: 2; the bond: to *GeH (a dimer bond); the atom's bonds to the solid: 3)", "what_changes": "the atom's end groups", "here": "(OH)"}, {"series": "A molecule breaks one of a surface atom's bonds (the etchant: H₂O; the proton's relay: none; the atom's end groups: (OH); the atom's bonds to the solid: 3; the kind of bond: one to the solid)", "what_changes": "the surface and its site, and where an atom has unlike bonds the one that breaks", "here": "Si₀.₅Ge₀.₅(100)-(2×1), with one H on each dimer atom; site 2; (*Ge)(*GeH)(*Si)Si(OH); bond to *GeH (a dimer bond)"}, {"series": "A molecule breaks one of a surface atom's bonds (the etchant: H₂O; the proton's relay: none; the surface: Si₀.₅Ge₀.₅(100)-(2×1), with one H on each dimer atom; the site: 2; the atom's end groups at first: (OH); the kind of bond: one to the solid; the earlier steps' gas: H₂O)", "what_changes": "the number of earlier steps on that atom, and where an atom has unlike bonds the one that breaks", "here": "0, (*Ge)(*GeH)(*Si)Si(OH), bond to *GeH (a dimer bond)"}], "method": {"slab": "The slab was cut from the bulk crystal, with 7 atomic layers and an H-capped back. The lowest 2 layers and their H are held. For this record DFT relaxed all but the 32 held atoms of the slab's 81 (Ge₂₈Si₂₈H₂₄O), in a periodic cell of 11.07 by 11.07 Å at 90° (1.22 nm²) that is 25 Å high. The cell's sides and the held atoms' places were set beforehand, with our DFT code, another plane-wave PAW code.", "dft": "Plane-wave PAW DFT in VASP 6.6.1, with a cutoff of 500 eV, a 2×2 mesh of k-points shifted from Γ by 0.5 and 0.5 of a step, Gaussian smearing of 0.01 eV and a dipole correction. Each gas is one molecule in a box, at the same cutoff. The PAW datasets are VASP's Ge_GW, Ge_d, H_GW, O_GW_new and Si, whose projectors are applied in real space on slabs. Of an element's two, the one with the d shell as valence is for its atoms in the bonds that the search named, those that leave, those bound to N, O or F before the step, and a gas's. Structures were converged on r²SCAN+rVV10's own forces, to 0.03 eV/Å unless a doubt says otherwise, by our optimiser, in which a learned potential only chooses the next point. Each energy is then a single point from a fresh start, with its total moment held at a whole number. Where a closed shell on a slab had orbitals that polarise easily, or a narrow gap, a start with opposed moments was tried too, and a triplet if that won, if the gap was narrow or, in r²SCAN+rVV10, if one atom had filled and empty levels close together. A molecule with a small gap was tried at other total moments. Other methods began from r²SCAN+rVV10's moments, and on a slab kept an open shell's total. The lowest state is given, and that search can miss a lower one. The values in HSE06-D3(BJ), rev-vdW-DF2 and RPBE are such single points on r²SCAN+rVV10's structures, and not those methods' own minima or saddles. RPBE has no dispersion term, so can put a state that dispersion binds, as it does a large adsorbed molecule, far too high. Short launches in RPBE start each run, seed its spins, and print the charges of r²SCAN+rVV10's orbitals, which they then hold still. Their energies and forces, of which VASP can warn, aren't used. HSE06's exact exchange is on VASP's coarser grid (PRECFOCK = Fast), which by an estimate puts about 1% of such cases off by 0.02 to 0.05 eV, or over 10% of a small value.", "search": "Paths were searched with the potential PET-MAD (PET-MAD-S 1.6, learned from r²SCAN without spin), with D3(BJ) added. From 1 choice of reacting atoms it relaxed 112 poses with the bonds half made, tried to climb from 16 of them to saddles, and drove the bonds from 10 other starts, and found 24 paths, repeats included. 3 of the lowest paths were then tried in DFT. The record gives one that runs downhill from the gas if there is one, and otherwise the lowest, preferring those without side reactions. Each saddle has a negative curvature in DFT, and was followed down on both sides. A lower path, or another reaction altogether, may exist. Any barrier between the gas and the path's start wasn't searched for in DFT. Beside those counts, a second search from 33 new starts, with another learned potential, offered DFT no further path. The lowest product was also sought by a second search, from new starts. DFT also relaxed an adsorbed form that an earlier search had met on this surface, for this step or another. That gave the adsorbed complex.", "clusters": "A value “on a cluster” is the slab's in HSE06-D3(BJ), plus the named method's less HSE06-D3(BJ)'s on H16Ge5O2Si4, which is cut from each structure around the reacting atoms, with H on its 12 cut bonds. A gas is its own cluster. Those runs are PySCF's, all-electron and scalar-relativistic (X2C), with density fitting and no counterpoise correction. The functionals are in x2c-TZVPPall with added diffuse functions, and the VV10 and rVV10 terms are evaluated on densities that were converged without them. Whatever the cluster leaves out, such as most of a molecule's binding by dispersion, stays the hybrid's. As a test of the cut, the change from r²SCAN+rVV10 to HSE06-D3(BJ) in the barrier differs by 0.01 eV between cluster and slab, or 1% of that value. In six steps of deposition, ωB97M-V's values on a cluster lay a mean 0.07 eV (6%) from its values on the whole slab in our DFT code, mostly binding more, and 0.19 eV (25%) for one adsorption.", "zero_point_terms": "They are harmonic, from the vibrations of 12 atoms at and around the reacting bonds, with all the others held. DFT's are from central differences of 0.03 Å, which soften the turning of an X–H, so that a free H₂'s or HF's reads up to about 200i cm⁻¹. "}, "known_errors": ["Where 17 saddles from the same search were set against experiments, mostly for small molecules on silicon and metals, r²SCAN+rVV10's energy from the gas was off by 0.38 eV on average (70% of their mean size), and too low in 16. Against seven measured activation energies of eliminations from silanes, halodisilanes and germanes in the gas, r²SCAN+rVV10 with zero-point terms was off by 0.18 eV on average (8%), and missed our mark on the changes between like reactions (0.28 eV off, or about 100% of their mean size). On those molecules ωB97M-V (7%) and CCSD(T) (5%) met our marks. The highest step of one atom's removal didn't predict the measured activation energies of eight whole etches of Si and SiO₂, and missed our mark. Three of those, all by halogens or their atoms, had a stage for which no path to a stable product was found, and the other five were off by 0.8 eV on average (about 80%). These checks, and any counts of repeated searches, are from calculations in our DFT code, another code. The quickest 26 of 28 steps that were searched afresh in both codes had the same sort of outcome, though in one a search found only a part of the path. Their r²SCAN+rVV10 barriers and other energies differed by a mean 0.018 eV (under 2%), and by at most 0.05 eV but for two reaction energies (0.13 and 0.28 eV), whose searches probably found different products. The other 2 weren't compared.", "In a random 44 steps with a whole barrier, a harder search from another seed moved that by a mean 0.04 eV (3%), and lowered no highest saddle by over 0.05 eV, but in two it found only a barrier 0.3 or 0.5 eV (5 or 48%) higher. Of eight with a partial or stray path, it lowered one by 1.05 eV (75% of those barriers' mean). Of 11 with no barrier, it gave a saddle in one. ", "Energies are electronic ones, extrapolated to no smearing, with no zero-point, thermal or entropy terms and no spin–orbit coupling. They hold for this slab and coverage, and the slab's size wasn't varied for this case."], "doubts": ["The alloy is one random arrangement, with each layer half Ge and every dimer Si–Ge, whereas Ge gathers at a real face."], "reacting_bonds": {"mechanism_searched": "The reacting Si atom gains OH, and the Ge atom from which it parts gains H.", "site_and_mechanism": "directly", "bonds_to_form": ["Si49–O82", "Ge52–H83"], "bonds_to_break": ["O82–H83", "Si49–Ge52"]}, "outcome": "One saddle was found on the path.", "values": [{"quantity": "barrier", "definition": "The energy of the saddle less that of the adsorbed complex. The path itself starts 0.21 eV above the latter, and no barrier between those two was calculated.", "eV": {"r²SCAN+rVV10": 1.23, "HSE06-D3(BJ)": 1.28, "rev-vdW-DF2": 1.16, "RPBE": 1.41, "ωB97M-V on a cluster": 1.25}, "agreement": "The slab's 3 methods with dispersion span 0.12 eV, or 10% of r²SCAN+rVV10's value.", "zero_point_term_to_add_eV": {"r²SCAN+rVV10": -0.02}}, {"quantity": "saddle's energy from the gas", "definition": "The energy of the saddle less that of the reactants apart. It's negative where the saddle lies below the gas's level.", "eV": {"r²SCAN+rVV10": 0.7, "HSE06-D3(BJ)": 0.79, "rev-vdW-DF2": 0.68, "RPBE": 1.26, "ωB97M-V on a cluster": 0.78}, "agreement": "The slab's 3 methods with dispersion agree on the sign, and span 0.11 eV, or 16% of r²SCAN+rVV10's value. RPBE, without dispersion, has the same sign as r²SCAN+rVV10.", "zero_point_term_to_add_eV": {"r²SCAN+rVV10": 0.06}}, {"quantity": "reverse barrier", "definition": "The energy of the saddle less that of the path's end.", "eV": {"r²SCAN+rVV10": 1.77, "HSE06-D3(BJ)": 1.73, "rev-vdW-DF2": 1.6, "RPBE": 1.63, "ωB97M-V on a cluster": 1.9}, "agreement": "The slab's 3 methods with dispersion span 0.17 eV, or 10% of r²SCAN+rVV10's value.", "zero_point_term_to_add_eV": {"r²SCAN+rVV10": 0.05}}, {"quantity": "adsorption energy", "definition": "The energy of the adsorbed complex less that of the reactants apart. It's negative where the gas binds, before it reacts. Only places near the reacting sites were searched.", "eV": {"r²SCAN+rVV10": -0.53, "HSE06-D3(BJ)": -0.5, "rev-vdW-DF2": -0.48, "RPBE": -0.15, "ωB97M-V on a cluster": -0.47}, "agreement": "The slab's 3 methods with dispersion agree on the sign, and span 0.05 eV, or 9% of r²SCAN+rVV10's value. RPBE, without dispersion, has the same sign as r²SCAN+rVV10.", "zero_point_term_to_add_eV": {"r²SCAN+rVV10": 0.08}}, {"quantity": "reaction energy", "definition": "The energy of the path's end less that of the reactants apart. It's negative where the step releases energy. The product is the minimum in which this path ends, and may not be the lowest.", "eV": {"r²SCAN+rVV10": -1.06, "HSE06-D3(BJ)": -0.94, "rev-vdW-DF2": -0.92, "RPBE": -0.37, "ωB97M-V on a cluster": -1.12}, "agreement": "The slab's 3 methods with dispersion agree on the sign, and span 0.14 eV, or 13% of r²SCAN+rVV10's value. RPBE, without dispersion, has the same sign as r²SCAN+rVV10.", "zero_point_term_to_add_eV": {"r²SCAN+rVV10": 0.0}}], "rate_constants": {"about": "log₁₀ of rates in s⁻¹ over one saddle at one site, by harmonic transition-state theory. Each takes its method's energies, and r²SCAN+rVV10's quantum vibrations of the atoms that the zero-point terms cover, with those under 50 cm⁻¹ raised to that. The spread is that of the methods with dispersion. It isn't the whole error, since tunnelling, other paths, anharmonic motion and the other atoms' entropy are left out. None is given where a barrier is too low for the theory, or from a molecule that the method binds by under 3kT. They haven't been checked against measurements, and aren't rates of growth or etching.", "tables": [{"of": "From the gas over the saddle. It's for a free site and an ideal gas at 1 Torr, and holds while adsorbed molecules mostly desorb again. None is given where they would mostly fill the site.", "rates": [{"celsius": 25, "log10_per_second": {"r²SCAN+rVV10": -10.0, "HSE06-D3(BJ)": -11.5, "rev-vdW-DF2": -9.6, "RPBE": -19.4, "ωB97M-V on a cluster": -11.2}, "spread_in_decades": 1.9}, {"celsius": 250, "log10_per_second": {"r²SCAN+rVV10": -4.6, "HSE06-D3(BJ)": -5.4, "rev-vdW-DF2": -4.4, "RPBE": -9.9, "ωB97M-V on a cluster": -5.3}, "spread_in_decades": 1.0}, {"celsius": 600, "log10_per_second": {"r²SCAN+rVV10": -1.6, "HSE06-D3(BJ)": -2.1, "rev-vdW-DF2": -1.5, "RPBE": -4.8, "ωB97M-V on a cluster": -2.0}, "spread_in_decades": 0.6}]}, {"of": "From the adsorbed complex over the saddle. The molecule can desorb instead, so this doesn't rank gases by how readily they react.", "rates": [{"celsius": 25, "log10_per_second": {"r²SCAN+rVV10": -8.2, "HSE06-D3(BJ)": -9.2, "rev-vdW-DF2": -7.1, "RPBE": null, "ωB97M-V on a cluster": -8.5}, "spread_in_decades": 2.1}, {"celsius": 250, "log10_per_second": {"r²SCAN+rVV10": 0.5, "HSE06-D3(BJ)": 0.0, "rev-vdW-DF2": 1.1, "RPBE": null, "ωB97M-V on a cluster": 0.3}, "spread_in_decades": 1.1}, {"celsius": 600, "log10_per_second": {"r²SCAN+rVV10": 5.1, "HSE06-D3(BJ)": 4.8, "rev-vdW-DF2": 5.5, "RPBE": null, "ωB97M-V on a cluster": 5.0}, "spread_in_decades": 0.7}]}, {"of": "Backwards from the path's end over the saddle.", "rates": [{"celsius": 25, "log10_per_second": {"r²SCAN+rVV10": -18.2, "HSE06-D3(BJ)": -17.5, "rev-vdW-DF2": -15.3, "RPBE": -15.8, "ωB97M-V on a cluster": -20.4}, "spread_in_decades": 5.1}, {"celsius": 250, "log10_per_second": {"r²SCAN+rVV10": -4.8, "HSE06-D3(BJ)": -4.5, "rev-vdW-DF2": -3.2, "RPBE": -3.5, "ωB97M-V on a cluster": -6.1}, "spread_in_decades": 2.9}, {"celsius": 600, "log10_per_second": {"r²SCAN+rVV10": 2.2, "HSE06-D3(BJ)": 2.5, "rev-vdW-DF2": 3.2, "RPBE": 3.1, "ωB97M-V on a cluster": 1.5}, "spread_in_decades": 1.7}]}]}, "notes": ["A separate search over sites and conformers found no product of this equation alone that lies more than 0.05 eV below this path's."], "states": {"about": "All of these are r²SCAN+rVV10's, unless a key names another method. An atom's number is its place in the cell, and a bonded neighbour is any atom within about 1.3 times the sum of the covalent radii, which at a saddle can be a mere contact. Energies count from the surface before the step, with any arriving gas far away. An imaginary wavenumber is from DFT's curvature along a direction that the optimiser's model gave, so its size is roughly a lower limit. Stiff vibrations are the harmonic ones above 1300 cm⁻¹, of the atoms around the reacting bonds alone. A slab's gap and edges are those of the whole thin slab at its k-points, surface states and underside included, so they aren't the material's own. Those points omit Γ, so they can overstate even the slab's gap, and serve only to compare states. Where a molecule has no bound empty level, its LUMO is a state of its box. The dipole is the whole cell's, and is positive where its positive end is on top. Bader's charges are left out where their basins were doubtful, and on a slab with covalent bonds between like atoms, where their signs can mislead. Hirshfeld's are on another scale, and are usually several times smaller. ", "in_order": [{"state": "the surface before the step", "is": "a minimum", "lengths_Å": {"Si49–Ge52": 2.46}, "stiff_vibrations_per_cm": [2040, 3816], "bonded_neighbours_Å": {"Si49": "O80 1.66, Si42 2.36, Ge41 2.40, Ge52 2.46", "Ge52": "H75 1.54, Ge44 2.44, Ge45 2.45, Si49 2.46"}, "hirshfeld_charges_e": {"Si49": 0.18, "Ge52": 0.04}, "gap_eV": {"r²SCAN+rVV10": 1.63, "HSE06-D3(BJ)": 2.02}, "band_edges_from_the_vacuum_eV": {"r²SCAN+rVV10": {"highest_filled": -4.92, "lowest_empty": -3.29}, "HSE06-D3(BJ)": {"highest_filled": -5.13, "lowest_empty": -3.11}}, "dipole_e_Å": 0.1}, {"state": "the arriving gas", "is": "a molecule of H₂O", "lengths_Å": {"O82–H83": 0.96}, "stiff_vibrations_per_cm": [1629, 3778, 3882], "bonded_neighbours_Å": {"O82": "H83 0.96, H84 0.96", "H83": "O82 0.96"}, "hirshfeld_charges_e": {"O82": -0.31, "H83": 0.15}, "homo_lumo_gap_eV": {"r²SCAN+rVV10": 7.19, "HSE06-D3(BJ)": 7.95}}, {"state": "the adsorbed complex", "is": "a minimum off the path, the lowest that was found with the gas whole, which may lie at another site", "energy_eV": -0.53, "lengths_Å": {"O82–H83": 0.96, "O82–H81": 1.73, "H84–H77": 1.92}, "stiff_vibrations_per_cm": [1593, 2058, 3405, 3693, 3816], "bonded_neighbours_Å": {"H77": "Ge54 1.56", "H81": "O80 0.98", "O82": "H83 0.96, H84 0.97", "H83": "O82 0.96", "H84": "O82 0.97"}, "hirshfeld_charges_e": {"H77": -0.06, "H81": 0.11, "O82": -0.23, "H83": 0.15, "H84": 0.13}, "gap_eV": {"r²SCAN+rVV10": 1.64, "HSE06-D3(BJ)": 2.03}, "dipole_e_Å": -0.12}, {"state": "the path's start", "is": "a minimum", "energy_eV": -0.32, "lengths_Å": {"Si49–O82": 3.48, "Ge52–H83": 4.26, "O82–H83": 0.96, "Si49–Ge52": 2.46}}, {"state": "the saddle", "is": "a saddle", "energy_eV": 0.7, "lengths_Å": {"Si49–O82": 1.92, "Ge52–H83": 2.37, "O82–H83": 0.99, "Si49–Ge52": 3.09}, "angles_deg": {"H83–O82–Si49": 107, "Ge52–Si49–O82": 71, "O82–H83–Ge52": 127, "Si49–Ge52–H83": 50}, "stiff_vibrations_per_cm": [1440, 1919, 3285, 3651, 3780], "bonded_neighbours_Å": {"Si49": "O80 1.68, O82 1.92, Si42 2.34, Ge41 2.40", "Ge52": "H75 1.57, Ge44 2.44, Ge45 2.44", "O82": "H84 0.97, H83 0.99, Si49 1.92", "H83": "O82 0.99"}, "hirshfeld_charges_e": {"Si49": 0.24, "Ge52": -0.04, "O82": -0.14, "H83": 0.14}, "gap_eV": {"r²SCAN+rVV10": 1.63, "HSE06-D3(BJ)": 2.01}, "dipole_e_Å": 0.39}, {"state": "the path's end", "is": "a minimum", "energy_eV": -1.06, "lengths_Å": {"Si49–O82": 1.65, "Ge52–H83": 1.53, "O82–H83": 2.55, "Si49–Ge52": 4.33}, "stiff_vibrations_per_cm": [2059, 2125, 3791, 3793], "bonded_neighbours_Å": {"Si49": "O82 1.65, O80 1.65, Si42 2.35, Ge41 2.39", "Ge52": "H83 1.53, H75 1.54, Ge44 2.43, Ge45 2.44", "O82": "H84 0.96, Si49 1.65", "H83": "Ge52 1.53"}, "hirshfeld_charges_e": {"Si49": 0.29, "Ge52": 0.11, "O82": -0.28, "H83": -0.06}, "gap_eV": {"r²SCAN+rVV10": 1.71, "HSE06-D3(BJ)": 2.11}, "dipole_e_Å": 0.17}]}, "structures": {"about": "Positions in Å of the reacting groups and the atoms that hold them, with the vacuum along +z. The minima and saddles are r²SCAN+rVV10's. The slab is periodic in its plane, so two bonded atoms may be printed a cell apart.", "the path's start": "Ge41 4.22 4.08 13.94; Si42 6.99 6.84 13.87; Ge44 6.84 1.43 13.94; Ge45 9.63 4.23 13.89; Si49 6.06 5.08 15.12; Ge52 7.77 3.31 15.19; H75 8.15 2.93 16.63; O80 5.65 5.61 16.66; O82 8.28 5.49 17.75; H83 8.64 6.33 18.07; H84 7.34 5.67 17.60", "the saddle": "Ge41 4.20 4.03 13.96; Si42 7.01 6.86 13.83; Ge44 6.87 1.44 13.99; Ge45 9.62 4.18 13.88; Si49 5.63 5.53 15.17; Ge52 7.79 3.31 15.25; H75 8.51 2.66 16.48; O80 4.59 6.69 15.79; O82 6.26 5.33 16.97; H83 7.12 4.85 16.93; H84 6.32 6.18 17.44", "the path's end": "Ge41 4.18 4.10 13.98; Si42 6.97 6.89 13.84; Ge44 6.85 1.39 13.97; Ge45 9.67 4.20 13.87; Si49 5.51 5.65 15.21; Ge52 8.53 2.56 15.27; H75 9.62 1.49 15.52; O80 4.58 6.85 15.87; O82 6.23 4.76 16.40; H83 8.12 3.07 16.65; H84 6.92 5.18 16.92"}, "run_times": ["relaxations with the learned potential PET-MAD and D3(BJ) (81 atoms): 56 s on 8 vCPUs (AMD EPYC).", "search for the step's paths with the learned potential PET-MAD and D3(BJ) (84 atoms): 2,284 s on 16 vCPUs (AMD EPYC).", "starts for a second search with the learned potential PET-MAD and D3(BJ) (84 atoms): 292 s on 8 vCPUs (AMD EPYC).", "searches for saddles and their ends with a learned potential, and not DFT (84 atoms): 68 s on one shared H100.", "search for the lowest product with the learned potential PET-MAD and D3(BJ) (84 atoms): 263 s on 16 vCPUs (AMD EPYC).", "first guesses at the step's saddles with the learned potential PET-MAD and D3(BJ) (84 atoms): 371 s on 16 vCPUs (AMD EPYC).", "relaxations with a learned potential, and not DFT (84 atoms): 36 s on one shared H100.", "checks of the proposed structures with the learned potential PET-MAD and D3(BJ) (84 atoms): 17 s on 8 vCPUs (AMD EPYC).", "single points of a molecule or a capped cluster in HSE06-D3(BJ), ωB97M-V, r²SCAN+rVV10, in a triple-zeta basis, in PySCF, 4 runs (24 to 27 atoms): 256 to 437 s each on 16 vCPUs (AMD EPYC, Intel Xeon).", "single points of a molecule or a capped cluster in HSE06-D3(BJ), ωB97M-V, r²SCAN+rVV10, in a triple-zeta basis, in PySCF (3 atoms): 12 s on 8 vCPUs (AMD EPYC)."]}